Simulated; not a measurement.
{"formula": "Ag2SbS3", "space_group": "Imm2", "property": "Mössbauer parameters", "of": {"nucleus": "121Sb"}, "method": {"name": "r²SCAN+rVV10", "program": "dft", "known_error": "In our tests its isomer shifts missed 16 measured ones by 0.5 mm/s on average, and its quadrupole couplings missed 83 measured ones of various elements, three of them Sb's, by 10% in the median."}, "notes": ["The parameters are for atoms at rest. Velocities are for the γ ray of 37.13 keV. The coupling is eQVzz, for the ground level's tabulated quadrupole moment Q of −543 mb (Stone, IAEA, INDC(NDS)-0833, 2021).", "The isomer shift is against InSb, from the density at the nucleus by a straight line that is fitted to the measured shifts of 16 sites. In our tests that line put InSb itself at +0.47 mm/s, and not at zero. How well it ranks similar crystals hasn't been tested.", "Spin–orbit coupling is left out, which can move the gradients at and beside Sb. In our tests it moved some heavy elements' by next to nothing, and Bi's in Bi₂Se₃ by over half.", "Where the asymmetry is near 1, the signs and Vzz's axis say little."], "values": {"sites": {"Sb": {"isomer_shift_mm_per_s": -2.08, "quadrupole_coupling_mm_per_s": -4.95, "Vzz_1e21_V_per_m2": 11.3, "asymmetry": 0.97, "Vzz_axis": "along a"}}}, "structure": {"cell": {"a": 4.773, "b": 12.04, "c": 4.78}, "sites": [["Ag", "4d", 0, 0.3287, 0], ["Sb", "2a", 0, 0, 0.0155], ["S", "2b", 0, 0.5, 0.338], ["S", "4d", 0, 0.1579, 0.3245]], "relaxed_in": "r²SCAN+rVV10", "starting_structure": "a calculated one from the Alexandria database"}, "ground_state": {"method": "r²SCAN+rVV10", "program": "dft", "energy_above_hull_meV_per_atom": 61, "magnetic_order": "none"}, "notes_on_the_results": {"notes": ["By Löwdin's projections, Sb's valence shell holds 1.62 s and 2.48 p electrons, of which the p orbital along the axis of Vzz holds 0.79 electrons, and the two across it 0.84 each on average. These counts move charge from anions to cations, so they compare only between sites with like neighbours, and to about 0.03 electron. In our tests an imbalance of under 0.2 electron followed the gradient poorly. In a few test crystals an s electron was worth about −19 mm/s of shift, and a p electron +1."]}, "run_times": {"this_property": ["r²SCAN+rVV10 single point with electric field gradients, 2 runs (6 atoms): 16 s (1,600 k-points) and 20 s (3,087 k-points) on 16 vCPUs (AMD EPYC).", "r²SCAN+rVV10 single point (6 atoms, 768 k-points): 54 s on 4 vCPUs (AMD EPYC).", "Together these used 13 vCPU-minutes."]}}